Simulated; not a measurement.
{"formula": "V3MnRu2", "space_group": "P4/mmm", "property": "Bader charges", "method": {"name": "r²SCAN, with Bader's analysis of the density", "program": "our DFT code", "known_error": "In our tests on over 100 crystals, our DFT code's and VASP's mean charges of an element differed by 0.01 e in the median, and by about 0.3 e at most, in perchlorates, where our DFT code's match a calculation with all the electrons."}, "notes": ["Sites are numbered by element in the order of the structure's list, and are given only where an element's atoms differ by 0.05 e or more.", "A Bader charge is not an oxidation state: in a salt it's usually smaller, and in an alloy it also counts how the atoms share the space.", "Our own script averages the atoms' charges, and gives any maximum of the density on a bond between two like atoms of a non-metal or metalloid to those atoms.", "Electrons between the atoms, as in an electride, count as an atom's unless the density has a maximum there.", "The remaining notes are on the crystal's structure and ground state.", "r²SCAN can give a metal moments that are too large, or that the real one lacks, and can choose the wrong order."], "values": {"mean_charges_e": {"V": 0.95, "Mn": -0.5, "Ru": -1.17}, "charges_of_unlike_sites_e": {"V1": 1.12, "V2": 0.86}, "mean_basin_volumes_Å3": {"V": 10.0, "Mn": 14.0, "Ru": 17.9}}, "structure": {"cell": {"a": 2.986, "c": 8.942}, "sites": [["V", "1a", 0, 0, 0], ["V", "2g", 0, 0, 0.3385], ["Mn", "1d", 0.5, 0.5, 0.5], ["Ru", "2h", 0.5, 0.5, 0.1674]], "relaxed_in": "r²SCAN", "starting_structure": "a calculated one from the Alexandria database"}, "ground_state": {"method": "r²SCAN", "program": "our DFT code", "energy_above_hull_meV_per_atom": 48, "magnetic_order": "ferrimagnetic"}, "run_times": {"this_property": ["Our DFT code, r²SCAN single point with Bader charges (6 atoms, 1,152 k-points, spin-polarised): 69 s on 4 vCPUs (AMD EPYC)."]}}